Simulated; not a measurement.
{"formula": "Ca3Ni4Ga4", "space_group": "I-43m", "property": "electron–phonon coupling and superconductivity", "method": {"name": "Harmonic phonons and their coupling to the electrons by linear response in r²SCAN, without spin–orbit coupling, and then the isotropic Eliashberg equations, with an assumed μ* of 0.13, the conventional value (arXiv:cond-mat/9604124), which we take at the phonons' root mean square energy", "program": "dft", "known_error": "In our tests on 39 superconductors it gave 0.3 to 5.5 times the measured transition temperature, and typically 1.3 times, on 20 its λ was typically 1.5 times the value inferred from experiment, and a few metals that hardly superconduct, or don't, got transitions of up to 12 K."}, "notes": ["The mesh of phonons stands for a supercell 13 Å wide. The electrons' smearing of 0.4 eV, with which the phonons were calculated, can hide a weak charge-density wave. For the sums over the Fermi surface, the phonons and their coupling were interpolated onto a much denser mesh.", "A transition temperature of zero means that none was found down to 0.1 K."], "values": {"electron_phonon_coupling_lambda": 0.26, "lambda_by_the_element_that_moves": {"Ca": 0.07, "Ni": 0.08, "Ga": 0.11}, "three_lowest_branches_share_of_lambda_percent": 17, "most_strongly_coupled_share_of_the_zone_that_gives_half_of_lambda_percent": 47, "superconducting_temperature_K": 0.0, "superconducting_temperature_at_other_mu_star_K": {"0.10": 0, "0.16": 0}, "superconducting_temperature_anisotropic_K": 0.0, "sommerfeld_coefficient_with_phonon_enhancement_mJ_per_K2_per_mol_of_formula_units": 13, "states_of_both_spins_at_fermi_level_per_eV_per_atom": 0.4, "plasma_energy_eV": 2.9, "root_mean_square_fermi_speed_1e6_m_per_s": 0.38, "coupling_weighted_logarithmic_mean_phonon_energy_meV": 16, "coupling_weighted_root_mean_square_phonon_energy_meV": 19, "lambda_times_mean_square_phonon_energy_meV2": 95, "phonon_energy_below_which_half_of_lambda_lies_meV": 16, "highest_phonon_energy_meV": 37}, "structure": {"cell": {"a": 7.327}, "sites": [["Ca", "6b", 0, 0.5, 0.5], ["Ni", "8c", 0.1227, 0.1227, 0.1227], ["Ga", "8c", 0.3054, 0.3054, 0.3054]], "relaxed_in": "r²SCAN", "starting_structure": "a calculated one from the Materials Project"}, "ground_state": {"method": "r²SCAN", "program": "dft", "energy_above_hull_meV_per_atom": 0, "magnetic_order": "none"}, "notes_on_the_results": {"notes": ["With an eighth of the points on the mesh for the Fermi surface, λ comes out 10% lower. That is usually mostly the coarser mesh's own error, and no error bar. The full mesh's density of states is within 3% of the converged one. The phonons' own mesh wasn't refined."]}, "run_times": {"this_property": ["r²SCAN single point, 2 runs (11 atoms): 8 s (4×4×4 k-mesh) and 17 s (8×8×8 k-mesh) on 4 vCPUs (AMD EPYC).", "r²SCAN relaxation (11 atoms, 6×6×6 k-mesh, 2 steps): 11 s on 4 vCPUs (AMD EPYC).", "r²SCAN DFPT electron–phonon coupling with its ground state, Boltzmann resistivity and Eliashberg equations (11 atoms, 6×6×6 k-mesh, 2×2×2 q-mesh, 14×14×14 fine k- and q-mesh): 49 min on 60 vCPUs (Intel Xeon).", "Together these used 49 vCPU-hours."]}}